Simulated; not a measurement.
{"formula": "AgCd2AlS4", "space_group": "I-42m", "property": "refractive index and optical absorption", "method": {"name": "r²SCAN by independent particles, moved to HSE06's gap, without excitons, local fields, phonons or spin–orbit coupling", "program": "dft", "known_error": "In our tests on 54 crystals with direct gaps over 1.2 eV, it missed the refractive index measured below the gap by 3% on average, while Abbe numbers were about a quarter too high, and absorption near the edge was often only half the measured."}, "notes": ["The onsets share the error of HSE06's gap. In our tests on 80 compounds of Cu or Ag, HSE06 missed the measured gap by 0.35 eV on average, and was usually too narrow.", "The remaining notes are on the crystal's structure and ground state.", "r²SCAN puts Cu's and Ag's filled d levels too high, so such a compound's gap is typically 0.6 to 1.1 eV too narrow, and can close."], "structure": {"cell": {"a": 5.821, "c": 10.988}, "sites": [["Ag", "2a", 0, 0, 0], ["Cd", "4d", 0, 0.5, 0.25], ["Al", "2b", 0, 0, 0.5], ["S", "8i", 0.227, 0.227, 0.3843]], "relaxed_in": "r²SCAN", "starting_structure": "a calculated one, made by putting other elements into a structure from the Materials Project or the Crystallography Open Database and relaxing it with the learned potential PET-OMat"}, "values": {"refractive_index_at_long_wavelengths": 2.27, "electronic_permittivity": 5.13, "refractive_index_at_589_nm": 2.39, "refractive_index_at_589_nm_by_polarisation": {"across c": 2.39, "along c": 2.38}, "birefringence_at_long_wavelengths": 0.027, "birefringence_at_589_nm": 0.018, "abbe_number": null, "onset_of_direct_absorption_at_1_per_μm_eV": 2.61, "onset_above_band_gap_eV": 0.14, "onset_of_direct_absorption_at_10_per_μm_eV": 4.03, "direct_absorption_at_589_nm_per_μm": 0, "efficiency_of_an_ideal_solar_cell_0.5_μm_thick_by_direct_absorption_percent": 10.0}, "ground_state": {"method": "r²SCAN", "program": "dft", "energy_above_hull_meV_per_atom": 0, "magnetic_order": "none"}, "notes_on_the_results": {"notes": ["Every transition is moved up by 0.65 eV, which makes the least direct gap 2.50 eV, as in HSE06. The band gap in HSE06 is 2.47 eV, and without phonons nothing is absorbed between the two.", "The transition across r²SCAN's least direct gap, at Γ, is allowed: its Kane energy 2|p|²/m is 2.0 eV, as a mean over polarisations (0.00 across c and 5.9 along c).", "Some polarisation reaches 1 per μm at 2.52 eV, and at 2.74 eV all of them do, a spread of 0.22 eV. By axis, it is first reached at 2.74 eV across c and 2.52 eV along c.", "Up to 10 eV, the mean ε₂, smoothed, has peaks of 7.8 at 7.1 eV and 8.3 at 8.0 eV.", "The mean index rises by 0.1436 from 656 to 486 nm, for an Abbe number of 9.7, which doesn't count, since the crystal absorbs at or near those wavelengths.", "Sunlight (AM1.5G) offers 6.6 mA/cm² above the band gap of 2.47 eV, of which a film 500 nm thick on a mirror, with no reflection at its front, absorbs 5.0. With only the radiative loss of a perfect absorber with that gap, a film's efficiency would be 10.0%."]}, "run_times": {"this_property": ["HSE06 single point with band energies (8 atoms, 75 k-points, bands at 2 k-points): 25 s on 16 vCPUs (AMD EPYC).", "r²SCAN single point with independent-particle optics, 2 runs (8 atoms, 5×5×5 k-mesh): 17 s (1 k-point for the optics, 15 empty bands) and 2.1 min (35 empty bands) on 4 vCPUs (AMD EPYC).", "Together these used 16 vCPU-minutes."]}}